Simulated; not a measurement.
{"what": "the Si 2p and C 1s XPS lines at a defect", "defect": "Si in place of C (an antisite)", "place": "3.7 Å into the 4H-SiC from interface 2, 4H-SiC(11-20) under SiO₂", "stack": "SiO₂ on 4H-SiC(11-20)", "series": ["XPS lines: Si on the C site of 4H-SiC in a stack of SiO₂ on 4H-SiC(11-20), by its depth at interface 2, 4H-SiC(11-20) under SiO₂"], "model": "The clean cell has 247 atoms and is 10.7 × 10.1 Å in the plane. It repeats 15 Å of 4H-SiC and 11 Å of amorphous SiO₂, with no vacuum. In the plane the 4H-SiC has r²SCAN's lattice constant (a = 3.078 Å). The film is one small, fully bonded network of about 2.2 g/cm³, which stands in for the glass. Interface 1 has seven Si–O, four C–Si and three C–O bonds to the film. Interface 2 has seven Si–O, five C–Si and two C–O bonds to the film. The cell is one of 48 networks that were annealed by switching bonds under a model of springs, with four H atoms on chosen sorts of site. The learned potential PET-MAD relaxed the lowest, and r²SCAN chose among eight for a low energy, a clean gap, a small field in the channel and a usual density. The cell was aged until 47 anneals and pushes with PET-MAD proposed nothing that r²SCAN put 0.01 eV lower. r²SCAN then relaxed its atoms and its period. A real interface has many local structures, and this is only one.", "method": "XPS binding energies by ΔSCF in VASP 6.6.1, with plane waves to 420 eV and PAW potentials, in the screened hybrid HSE06, the meta-GGA r²SCAN and the GGA PBEsol, each self-consistent. A binding energy is the total energy with one core electron taken from one atom, less the ground state's, with the atoms held. The valence electrons relax about the hole. The hole is spherical and has no spin, and the other core electrons are frozen, so there are no multiplets, spin–orbit splittings, satellites or widths. The structures were relaxed beforehand in our DFT code's HSE06. The runs have the one k-point (¼, ¼, ¼). The electron leaves the cell, and the hole's periodic images are removed by this study's own solution of Komsa and Pasquarello's model, with the layers' calculated optical permittivities. That leaves a lone hole at its nearest interface, with the thick layer on each side going on for ever, and with any layer of under 8.5 Å between them as it is. No layer has free carriers. The defect has the lowest form that a search found near its site, from starts that were built by rule or proposed by learned potentials. It's named as it was built, and its bonds show what it became. Only a few of the added and near atoms have a hole. Most near ones were picked for a bond to an added atom or for the largest change of their potential in our DFT code, so they aren't typical. Each charge has the spin that a search for lower electronic states found in our DFT code, and keeps it with the hole. Of the charges that stayed at the defect, those given are up to three that HSE06 has lowest as the Fermi level crosses the gap of 4H-SiC, with the one at its top, and the neutral one of a bare O vacancy. None under −4 was tried, and those over +4 only for some impurities and added protons. The defect's own images are removed by that model too, with static permittivities, and its cell is lined up with the clean stack at the far atoms. The PAW files are C, H, O and Si_GW. VASP's warning from BRMIX comes once, as a charged cell's run starts from neutral atoms' densities, and is harmless there. Where mixing didn't settle, a run went on by direct minimisation, and any error from FEXCP is that first try's.", "known_errors": "Against measurements, this study's HSE06 values (r²SCAN's at metals) were off on average by 0.32 eV (28.4%) in 55 shifts of atoms at interfaces or defects (with the right sign in 50 of the 51 of 0.3 eV or more), 0.33 eV (12.1%) in 16 shifts between layers (with the right sign in 16 of the 16 of 0.3 eV or more) and 0.42 eV (42% of a typical shift of 1 eV) in 38 lines counted from another element's or from a metal's Fermi level. Our marks are 25% with nine right signs in ten for each of the first two groups, and 0.5 eV for the third. By those, the first misses. Without GeO₂'s values, whose miss led us to change Ge's PAW file, the first group was 0.29 eV (26.6%) off, and the first misses. 49 more measured values have no calculated one. A measured peak's assignment to a bonding is itself often inferred, and some were measured on another shell, as Ga's and Ge's 3d. Of the shifts in the first two groups, Si's 36 were 0.20 eV (10.8%) off. As a test of the frozen core, HSE06's shifts between gas molecules were set against all-electron ΔSCF in PySCF: Si 2p was, on average over 5 shifts, 0.26 eV (12%) too large; C 1s was, on average over 6 shifts, 0.09 eV (2%) off, mostly too large. In r²SCAN, a cell of twice the area moved six shifts in three clean stacks by up to 0.04 eV (4% of a shift of 1 eV), and a 4 × 4 mesh of k-points by up to 0.01. A shift between two layers includes this model's interface dipole. Its error can only be judged from the band offsets, which have the functional's own error too. Over this study's defects the size checks average 0.02, 0.03 and 0.07 eV at charges 0, ±1 and ±2 (about 9, 3 and 6% of the initial-state changes), though far-reaching forms have none. At ±3 and ±4, where few have one, the correction for the defect's images averages 0.4 eV (25%). No higher charge has one, so those are the least sure. ", "notes": ["With the defect in charge +4, Si19 lies 2.7 Å from its own site in the clean stack; Si248 lies 1.7 Å from the site of C38, on which it was put; 6 bonds beyond the defect's own atoms have formed or broken, so the changes include a rearrangement of the stack.", "With the defect in charge +2, Si19 lies 2.6 Å from its own site in the clean stack; Si248 lies 1.6 Å from the site of C38, on which it was put; 6 bonds beyond the defect's own atoms have formed or broken, so the changes include a rearrangement of the stack.", "No value is given where it wasn't run, as r²SCAN's hole had drawn electrons into an empty level. That is so in HSE06 for Si248 in charge +4.", "No value is given where the hole pulls an empty level under the filled ones, and draws electrons into it, which sudden photoemission need not do. That is so in r²SCAN and PBEsol for Si248 in charge +4, Si19 in charge +4 and C20 in charge +4."], "conventions": "A shift is positive where the binding energy is higher, and counts from a layer's mean line in the clean stack: Si 2p and C 1s from that of the 4H-SiC. A mean line is that of the layer's regular inner atoms, with their mean initial state and the mean screening of up to three of them. A shift's initial-state part is that of the core's Kohn–Sham level in the ground state, and its final-state part is the rest, which comes from how the hole is screened. Each binding energy is calculated as a difference from the same line in a gas, and put on an absolute scale by the measured Si 2p at 107.3 eV in SiH₄ (as given in Ozaki, arXiv:1607.05544, 2016) and C 1s at 290.91 eV in CH₄ (as given in Huang, J. Chem. Theory Comput., 20, 7990, 2024). A shift uses no measured value. The valence edge of 4H-SiC is its bulk's, at the layer's middle in the clean stack, in each functional's own bands, and a crystal's includes spin–orbit coupling. Its distance from this cell's last filled level is our DFT code's, with r²SCAN's for PBEsol. A measurement from the Fermi level is higher by that level's height over the edge. An IAO charge is an atom's charge in our DFT code's intrinsic atomic orbitals, in HSE06, without the hole. Atoms keep their numbers in the clean stack. A depth counts from the plane that divides two layers, which an interface's own atoms can lie on either side of. Both interfaces are 4H-SiC(11-20) under SiO₂. Added atoms follow the last. A change is an atom's binding energy with the defect, less its own in the clean stack. Places in Å count from the defect's centre, with z across the layers. In the model of the images the defect is three Gaussian charges of either sign, at that centre and 4 Å above and below it, which add up to its own and are fitted to the far atoms' levels. A size check is what a cell of twice the area, relaxed again, would add to a line's initial-state part, going by the potential at that atom in our DFT code's HSE06. The values don't include it.", "mean_lines_of_the_clean_stack": [{"line": "Si 2p", "layer": "4H-SiC", "inner_atoms": 48, "of_which_a_hole_counts_in_the_mean": 1, "shift_eV": "the zero", "Si 2p binding energy from the valence edge of 4H-SiC, eV": {"HSE06": 99.23, "r²SCAN": 99.61, "PBEsol": 99.81}, "standard_deviation_of_their_initial_state_shifts_in_PBEsol_eV": 0.04, "slope_of_the_layer's_initial_state_shifts_along_z_in_PBEsol_eV_per_nm": -0.04, "part of the line that is screening by the other layers, in the continuum model, eV": 0.04}, {"line": "C 1s", "layer": "4H-SiC", "inner_atoms": 48, "of_which_a_hole_counts_in_the_mean": 1, "shift_eV": "the zero", "C 1s binding energy from the valence edge of 4H-SiC, eV": {"HSE06": 281.5, "r²SCAN": 281.83, "PBEsol": 282.27}, "standard_deviation_of_their_initial_state_shifts_in_PBEsol_eV": 0.05, "slope_of_the_layer's_initial_state_shifts_along_z_in_PBEsol_eV_per_nm": -0.04, "part of the line that is screening by the other layers, in the continuum model, eV": 0.04}, {"line": "Si 2p", "layer": "amorphous SiO₂", "inner_atoms": 14, "of_which_a_hole_counts_in_the_mean": 3, "shift_eV": {"HSE06": 2.46, "r²SCAN": 2.53, "PBEsol": 2.36}, "Si 2p binding energy from the valence edge of 4H-SiC, eV": {"HSE06": 101.69, "r²SCAN": 102.14, "PBEsol": 102.17}, "standard_deviation_of_their_initial_state_shifts_in_PBEsol_eV": 0.17, "slope_of_the_layer's_initial_state_shifts_along_z_in_PBEsol_eV_per_nm": -0.17, "part of the line that is screening by the other layers, in the continuum model, eV": -0.17}], "the_same_atoms_in_the_clean_stack": [{"atom": "Si19", "place": "2.2 Å into the 4H-SiC from interface 2", "bonds_angstrom": {"C32": 1.869, "C20": 1.884, "C38": 1.893, "C6": 1.901}, "iao_charge": 1.03, "Si 2p shift, eV": {"HSE06": 0.01, "r²SCAN": 0.0, "PBEsol": -0.01}, "parts_of_PBEsol's_shift_eV": {"initial_state": -0.07, "final_state": 0.06}}, {"atom": "C20", "place": "2.3 Å into the 4H-SiC from interface 2", "bonds_angstrom": {"Si1": 1.838, "Si33": 1.879, "Si19": 1.884, "Si29": 1.889}, "iao_charge": -1.09, "C 1s shift, eV": {"HSE06": 0.02, "r²SCAN": 0.02, "PBEsol": 0.02}, "parts_of_PBEsol's_shift_eV": {"initial_state": -0.11, "final_state": 0.13}}], "with_the_defect": [{"charge": "+4", "net_spin_moment_mu_B": 0, "Fermi levels at which our DFT code's HSE06 has it lowest of the charges that stayed at the defect, in eV over the valence edge of 4H-SiC where that layer comes nearest, in a gap of 3.13 eV": [0.0, 0.55], "place": "2.4 Å into the 4H-SiC from interface 2", "new_bonds_angstrom": {"C6–Si248": 1.86, "Si19–O199": 1.61, "Si19–O235": 1.72, "Si19–O247": 1.64, "C20–Si248": 1.88, "C32–Si248": 1.88}, "broken_bonds_angstrom": {"C6–O199": 2.77, "Si19–C20": 3.46, "Si19–C32": 3.39}, "atoms_with_a_hole": [{"atom": "Si248", "which": "added", "place": "2.4 Å into the 4H-SiC from interface 2", "bonds_angstrom": {"C6": 1.859, "C20": 1.877, "C32": 1.88}, "bond_angles_degrees": [107, 107, 108], "iao_charge": 0.75, "size_check_eV": -0.03}, {"atom": "Si19", "which": "2.9 Å from the defect's centre", "place": "0.5 Å into the amorphous SiO₂ from interface 2", "bonds_angstrom": {"O199": 1.607, "O247": 1.641, "O235": 1.721, "C6": 1.789}, "iao_charge": 1.64, "Si 2p shift, eV": {"HSE06": 4.39}, "change_eV": {"HSE06": 4.38}, "size_check_eV": -0.07}, {"atom": "C20", "which": "bonded to the added Si", "place": "2.3 Å into the 4H-SiC from interface 2", "bonds_angstrom": {"Si1": 1.837, "Si248": 1.877, "Si33": 1.901, "Si29": 1.913}, "iao_charge": -1.05, "C 1s shift, eV": {"HSE06": 2.07}, "change_eV": {"HSE06": 2.04}, "size_check_eV": -0.02}], "near_atoms_angstrom": {"Si248": [0.0, 0.0, 0.0], "C6": [0.94, -0.65, -1.47], "C20": [-0.04, 1.87, -0.17], "C32": [-1.78, -0.61, -0.11], "Si19": [0.04, -0.19, -2.94], "Si33": [0.84, 2.52, 1.39], "Si47": [-2.72, 0.02, 1.38], "Si51": [-0.15, 0.06, 3.05], "Si1": [0.92, 2.45, -1.62], "Si31": [-1.81, -2.49, -0.21], "Si39": [2.79, 0.04, 1.32], "Si15": [-2.65, 0.06, -1.63], "Si5": [0.96, -2.53, -1.55], "Si29": [-1.83, 2.55, -0.25], "Si7": [2.69, -0.03, -1.75], "Si37": [0.85, -2.78, 1.42], "O235": [-1.63, -0.6, -2.87]}, "PBEsol's initial-state changes of the near atoms' lines, with no hole, eV": {"C6 1s": 0.85, "C20 1s": 2.17, "C32 1s": 1.94, "Si19 2p": 3.71, "Si33 2p": 1.79, "Si47 2p": 1.44, "Si51 2p": 2.04, "Si1 2p": 2.63, "Si31 2p": 1.73, "Si39 2p": 2.18, "Si15 2p": 2.2, "Si5 2p": 1.98, "Si29 2p": 1.57, "Si7 2p": 1.91, "Si37 2p": 2.2, "O235 1s": 3.76}}, {"charge": "+2", "net_spin_moment_mu_B": 0, "Fermi levels at which our DFT code's HSE06 has it lowest of the charges that stayed at the defect, in eV over the valence edge of 4H-SiC where that layer comes nearest, in a gap of 3.13 eV": [0.68, 1.35], "place": "2.6 Å into the 4H-SiC from interface 2", "new_bonds_angstrom": {"C6–Si248": 1.95, "Si19–O199": 1.61, "Si19–O235": 1.72, "Si19–O247": 1.64, "C20–Si248": 1.88, "C32–Si248": 1.88, "Si51–Si248": 2.59}, "broken_bonds_angstrom": {"C6–O199": 2.8, "Si19–C20": 3.38, "Si19–C32": 3.31}, "atoms_with_a_hole": [{"atom": "Si248", "which": "added", "place": "2.6 Å into the 4H-SiC from interface 2", "bonds_angstrom": {"C32": 1.881, "C20": 1.881, "C6": 1.948, "Si51": 2.585}, "iao_charge": 0.72, "Si 2p shift, eV": {"HSE06": 0.7, "r²SCAN": 0.64, "PBEsol": 0.64}, "parts_of_PBEsol's_shift_eV": {"initial_state": 1.05, "final_state": -0.41}, "size_check_eV": -0.03}, {"atom": "Si19", "which": "3.0 Å from the defect's centre", "place": "0.4 Å into the amorphous SiO₂ from interface 2", "bonds_angstrom": {"O199": 1.613, "O247": 1.637, "O235": 1.723, "C6": 1.792}, "iao_charge": 1.61, "Si 2p shift, eV": {"HSE06": 3.63, "r²SCAN": 3.61, "PBEsol": 3.31}, "parts_of_PBEsol's_shift_eV": {"initial_state": 2.79, "final_state": 0.52}, "change_eV": {"HSE06": 3.62, "r²SCAN": 3.62, "PBEsol": 3.32}, "parts_of_PBEsol's_change_eV": {"initial_state": 2.86, "final_state": 0.46}, "size_check_eV": -0.01}, {"atom": "C20", "which": "bonded to the added Si", "place": "2.3 Å into the 4H-SiC from interface 2", "bonds_angstrom": {"Si1": 1.81, "Si29": 1.874, "Si248": 1.881, "Si33": 1.906}, "iao_charge": -1.07, "C 1s shift, eV": {"HSE06": 1.02, "r²SCAN": 1.01, "PBEsol": 0.95}, "parts_of_PBEsol's_shift_eV": {"initial_state": 0.97, "final_state": -0.02}, "change_eV": {"HSE06": 1.0, "r²SCAN": 0.98, "PBEsol": 0.93}, "parts_of_PBEsol's_change_eV": {"initial_state": 1.08, "final_state": -0.15}, "size_check_eV": -0.01}], "near_atoms_angstrom": {"Si248": [0.0, 0.0, 0.0], "C32": [-1.73, -0.66, -0.32], "C20": [0.03, 1.85, -0.36], "C6": [1.02, -0.71, -1.5], "Si51": [-0.04, 0.01, 2.58], "Si33": [0.95, 2.45, 1.2], "Si47": [-2.64, -0.05, 1.19], "Si19": [0.16, -0.26, -3.0], "Si39": [2.78, -0.32, 1.14], "Si31": [-1.66, -2.53, -0.37], "Si29": [-1.72, 2.52, -0.44], "Si37": [1.2, -2.56, 1.22], "Si15": [-2.56, -0.01, -1.82], "Si1": [1.03, 2.4, -1.77], "Si5": [1.09, -2.6, -1.68], "C52": [0.04, 1.87, 2.71], "C64": [-1.76, -0.69, 2.7]}, "PBEsol's initial-state changes of the near atoms' lines, with no hole, eV": {"C32 1s": 0.84, "C20 1s": 1.08, "C6 1s": 0.22, "Si51 2p": 0.79, "Si33 2p": 0.82, "Si47 2p": 0.57, "Si19 2p": 2.86, "Si39 2p": 0.94, "Si31 2p": 0.95, "Si29 2p": 0.83, "Si37 2p": 0.84, "Si15 2p": 1.32, "Si1 2p": 1.77, "Si5 2p": 1.22, "C52 1s": 0.6, "C64 1s": 0.5}}, {"charge": "0", "net_spin_moment_mu_B": 0, "Fermi levels at which our DFT code's HSE06 has it lowest of the charges that stayed at the defect, in eV over the valence edge of 4H-SiC where that layer comes nearest, in a gap of 3.13 eV": [1.36, 3.13], "place": "3.7 Å into the 4H-SiC from interface 2", "new_bonds_angstrom": {"Si19–Si248": 2.17, "Si37–Si248": 2.15, "Si39–Si248": 2.15, "Si51–Si248": 2.17}, "atoms_with_a_hole": [{"atom": "Si248", "which": "added", "place": "3.7 Å into the 4H-SiC from interface 2", "bonds_angstrom": {"Si39": 2.153, "Si37": 2.155, "Si19": 2.171, "Si51": 2.172}, "iao_charge": -0.27, "Si 2p shift, eV": {"HSE06": -3.0, "r²SCAN": -3.04, "PBEsol": -2.74}, "parts_of_PBEsol's_shift_eV": {"initial_state": -2.43, "final_state": -0.31}, "size_check_eV": 0.01}, {"atom": "Si19", "which": "bonded to the added Si", "place": "1.9 Å into the 4H-SiC from interface 2", "bonds_angstrom": {"C32": 1.867, "C20": 1.874, "C6": 1.881, "Si248": 2.171}, "iao_charge": 0.8, "Si 2p shift, eV": {"HSE06": -0.68, "r²SCAN": -0.71, "PBEsol": -0.64}, "parts_of_PBEsol's_shift_eV": {"initial_state": -0.53, "final_state": -0.11}, "change_eV": {"HSE06": -0.69, "r²SCAN": -0.7, "PBEsol": -0.63}, "parts_of_PBEsol's_change_eV": {"initial_state": -0.46, "final_state": -0.17}, "size_check_eV": 0.01}, {"atom": "C20", "which": "3.1 Å from the defect's centre", "place": "2.2 Å into the 4H-SiC from interface 2", "bonds_angstrom": {"Si1": 1.83, "Si29": 1.871, "Si19": 1.874, "Si33": 1.904}, "iao_charge": -1.07, "C 1s shift, eV": {"HSE06": 0.0, "r²SCAN": -0.01, "PBEsol": -0.01}, "parts_of_PBEsol's_shift_eV": {"initial_state": -0.08, "final_state": 0.07}, "change_eV": {"HSE06": -0.03, "r²SCAN": -0.03, "PBEsol": -0.03}, "parts_of_PBEsol's_change_eV": {"initial_state": 0.03, "final_state": -0.06}, "size_check_eV": 0.0}], "near_atoms_angstrom": {"Si248": [0.0, 0.0, 0.0], "Si39": [2.03, 0.72, 0.03], "Si37": [0.02, -2.15, 0.12], "Si19": [-1.01, 0.74, -1.77], "Si51": [-1.0, 0.73, 1.79], "C6": [0.03, -0.08, -3.11], "C18": [0.98, -2.63, -1.38], "C44": [-1.81, -2.55, 0.07], "Si33": [-0.01, 3.13, 0.08], "C32": [-2.73, 0.07, -1.52], "C20": [-0.92, 2.59, -1.51], "C26": [2.72, 0.02, -1.57], "C40": [1.83, 2.59, 0.02], "C58": [2.73, 0.02, 1.62], "C64": [-2.73, 0.03, 1.63], "C50": [0.92, -2.56, 1.68], "C70": [0.0, 0.02, 3.21]}, "PBEsol's initial-state changes of the near atoms' lines, with no hole, eV": {"Si39 2p": -0.5, "Si37 2p": -0.49, "Si19 2p": -0.46, "Si51 2p": -0.5, "C6 1s": 0.12, "C18 1s": 0.0, "C44 1s": 0.01, "Si33 2p": 0.19, "C32 1s": 0.01, "C20 1s": 0.03, "C26 1s": 0.03, "C40 1s": 0.03, "C58 1s": 0.01, "C64 1s": 0.0, "C50 1s": 0.0, "C70 1s": 0.03}}], "agreement_of_the_functionals_on_the_changes": {"margin": 0.1, "all methods": {"on_each_atom's_sign": {"agree": 3, "disagree": 0, "too_close_to_tell": 1}, "on_each_pair's_order": {"agree": 6, "disagree": 0}}, "r²SCAN against HSE06": {"on_each_atom's_sign": {"agree": 3, "disagree": 0, "too_close_to_tell": 1}, "on_each_pair's_order": {"agree": 6, "disagree": 0}, "mean_difference": -0.0075, "mean_absolute_difference_as_percent_of_the_mean_size": 0.6, "mean_absolute_difference_in_changes_between_atoms_as_percent_of_their_mean_size": 0.5}, "PBEsol against HSE06": {"on_each_atom's_sign": {"agree": 3, "disagree": 0, "too_close_to_tell": 1}, "on_each_pair's_order": {"agree": 6, "disagree": 0}, "mean_difference": -0.0775, "mean_absolute_difference_as_percent_of_the_mean_size": 8.1, "mean_absolute_difference_in_changes_between_atoms_as_percent_of_their_mean_size": 8.2}}, "median minutes for one hole on 32 CPUs, with each functional starting from the last one's orbitals": {"PBEsol": 2.6, "r²SCAN": 3.3, "HSE06": 15.2}, "run_times": ["single points of the ground state in VASP, in PBEsol, then r²SCAN, then HSE06, 4 runs (247 atoms): 1,082 to 2,354 s each on 32 vCPUs (AMD EPYC, Intel Xeon).", "single points with a core hole in VASP, in PBEsol, then r²SCAN, then HSE06, 15 runs (247 atoms): 980 to 2,756 s each on 32 vCPUs (AMD EPYC, Intel Xeon).", "single points with a core hole in VASP, in PBEsol, then r²SCAN (247 atoms): 1,107 s on 32 vCPUs (AMD EPYC).", "single points with a core hole and no empty bands in VASP, from PBEsol's ground state, in PBEsol, then r²SCAN (247 atoms): 723 s on 32 vCPUs (AMD EPYC)."]}